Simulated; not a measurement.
{"formula": "La4PdGa", "space_group": "C2/c", "property": "electric field gradients and quadrupole couplings", "method": {"name": "r²SCAN", "program": "our DFT code", "known_error": "In our tests on 74 crystals, 83 quadrupole couplings of various elements lay typically 10% from the measured ones, and within 25% four times in five, though small ones can be far off."}, "notes": ["The gradients are for atoms at rest. Vzz is the tensor's principal value of largest size. A coupling is the size of eQVzz/h, for the isotope's tabulated quadrupole moment Q (Stone, IAEA, INDC(NDS)-0833, 2021). A site's number counts its element's sites in the structure's order.", "The gradient at Pd is what is left of large parts that cancel. In our repeats of gradients over 0.3 × 10²¹ V/m² that passed our other checks, our DFT code's and VASP's sizes differed by over a quarter at 3 of 36 sites of Pd and 12 of 55 of Pt."], "caution": "Some of these results are doubtful; see the notes after them.", "values": {"sites": {"La1": {"Vzz_1e21_V_per_m2": -14.5, "asymmetry": 0.88, "isotope": "139La", "quadrupole_coupling_size_MHz": 72.1, "highest_NQR_line_MHz": 14.1}, "La2": {"Vzz_1e21_V_per_m2": -3.77, "asymmetry": 0.88, "isotope": "139La", "quadrupole_coupling_size_MHz": 18.8, "highest_NQR_line_MHz": 3.69}, "Pd": {"Vzz_1e21_V_per_m2": 15.9, "asymmetry": 0.15, "isotope": "105Pd", "quadrupole_coupling_size_MHz": 253, "highest_NQR_line_MHz": 75.6}, "Ga": {"Vzz_1e21_V_per_m2": 3.94, "asymmetry": 0.66, "Vzz_axis": "at 72° to its shortest bond (to La)", "isotope": "69Ga", "quadrupole_coupling_size_MHz": 16.3, "highest_NQR_line_MHz": 8.71}}}, "structure": {"cell": {"a": 8.928, "b": 14.421, "c": 6.107, "beta": 116.69}, "sites": [["La", "8f", 0.1204, 0.1956, 0.0791], ["La", "8f", 0.2066, 0.4271, 0.3303], ["Pd", "4e", 0, 0.9979, 0.25], ["Ga", "4e", 0, 0.6184, 0.25]], "relaxed_in": "r²SCAN", "starting_structure": "a calculated one from the Alexandria database"}, "ground_state": {"method": "r²SCAN", "program": "our DFT code", "energy_above_hull_meV_per_atom": 58, "magnetic_order": "none"}, "notes_on_the_results": {"notes": ["By Löwdin's projections, Ga's p orbital along the axis of Vzz holds 0.78 electrons, and the two across it 0.78 each on average. These counts move charge from anions to cations, so they compare only between sites with like neighbours, and to about 0.03 electron. In our tests an imbalance of under 0.2 electron followed the gradient poorly.", "At La1, La2 and Pd, a coarser mesh of k-points may change the gradient by up to a quarter, or by 0.04 × 10²¹ V/m² where it is small.", "Where the asymmetry is near 1, Vzz's sign and axis say little."]}, "run_times": {"this_property": ["Our DFT code, r²SCAN single point with electric field gradients, 2 runs (12 atoms): 22 s (576 k-points) and 24 s (288 k-points) on 16 vCPUs (AMD EPYC).", "Our DFT code, r²SCAN single point (12 atoms, 288 k-points): 29 s on 16 vCPUs (AMD EPYC).", "Together these used 20 vCPU-minutes."]}}